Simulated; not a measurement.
{"fragment": "PFO", "formula": "POF", "face": "Co(0001)", "about": "Part of a network of reactions for the thermal atomic layer deposition of Co on itself. The slab was cut from the crystal at rev-vdW-DF2's lattice (a = 2.478, c = 4.003 Å), and is 6.0 Å thick, with its lowest 50% of atoms held. It's a magnet in rev-vdW-DF2, with up to 1.7 μB on an atom, and the learned potentials that proposed its structures take no spin. In rev-vdW-DF2's tests of this slab with Cl, CO and an adatom, a finer k-mesh than the energies' moved an energy of adsorption by up to 0.02 eV (1.2%), a wider cell (where the site was the same) by 0.01 eV (0.7%), and more held layers by 0.02 eV (0.9%), where the percentages are of those energies' mean size. r²SCAN+rVV10 makes the clean slab a stronger magnet than rev-vdW-DF2 does (1.80 μB an atom against 1.67), and can stand apart on it: counted from CH₄ and H₂, it puts a C atom 0.67 eV higher, against at most 0.13 on the pure metals without spin.", "method": "Plane-wave PAW DFT. rev-vdW-DF2 made the structures and vibrations, from starts that learned potentials proposed, and r²SCAN+rVV10, optB88-vdW and RPBE are single points on those structures. optB88-vdW is close kin to rev-vdW-DF2, so their agreement shows little, and RPBE has no dispersion, so it binds large fragments too weakly. A star marks what is adsorbed. Each fragment is alone in its cell on a clean face, where a film that grows is crowded and rough. Energies are electronic, with no zero-point energy unless they say so. The slab is Co64, with its lowest 32 atoms held, in a cell of 0.85 nm² by 22.5 Å, with a dipole correction. Its k-mesh is 2×2 shifted for structures and 3×3 shifted for energies, which are extrapolated from a Gaussian smearing of 0.2 eV. Each energy had a search for lower electronic states. rev-vdW-DF2's also tested for a magnet, and the other methods have spin only where it found one. Free molecules and solids were relaxed in rev-vdW-DF2 too, in cells and meshes of their own, and each method has one cutoff for them and the slab. Atoms count as bonded within 1.22 times the sum of their covalent radii plus 0.1 Å, and hollows of different stacking aren't told apart. Wavenumbers are with the slab held still, so by the reduced mass the stretch of a bond to one of its atoms is too low, by up to about half where that atom is much the lighter.", "search": "The learned potential PET-MAD relaxed 112 starts, which were made by docking it at random sites. It then tried 64 changes to the lowest. Another learned potential relaxed 144 more starts. DFT relaxed 3 of the proposed structures.", "known_errors": ["Against 9 binding energies of H, O and small molecules on Ru, Rh and Ir, derived from measurements, the mean absolute error was 0.33 eV (29% of the mean size) in rev-vdW-DF2, 0.49 (43%) in r²SCAN+rVV10, 0.33 (29%) in optB88-vdW and 0.29 (25%) in RPBE. In rev-vdW-DF2, all of them were too strong. RPBE's error is mostly that of NH₃ and two alkanes, which it binds too weakly or not at all. In rev-vdW-DF2, 7 differences between them of over 0.2 eV (0.61 on average) were 25% off, and 100% had the right sign. So rev-vdW-DF2 missed our pass mark (0.2 eV and 25%, with differences under 50% off and 85% right in sign). Trends between faces are barely tested. No measured case had a halogen, a precursor or a large ligand, or was on Mo or a compound.", "A random 75 early fragments were searched again, about three times as hard and from another seed. In rev-vdW-DF2 that found a state over 0.1 eV lower (3% of a mean formation energy) in 6 of them, by at most 0.8 eV. The larger ones among them had had about 50 to 65 starts on PET-MAD, where later ones have 112."], "first_starts_that_became_something_else_on_PET-MAD": {"PO* + F*": 9, "F* + O* + P*": 4}, "formation_energy_eV": {"reaction": "H2O(g) + PH3(g) + HF(g) → PFO* + 3 H2(g)", "rev-vdW-DF2": -1.97, "r²SCAN+rVV10": -1.93, "optB88-vdW": -2.03, "RPBE": -1.01, "range": "1.02 eV, 59% of their mean size (0.10 eV without RPBE)", "signs": "agree"}, "in_rev-vdW-DF2": {"bonded": "O to 1 Co; P to 3 Co", "bonds_to_the_slab_Å": {"O1–Co(s)": [2.06], "P2–Co(s)": [2.16, 2.16, 2.48]}, "own_bonds_Å": {"O1–P2": 1.54, "P2–F3": 1.59}, "bader_charge_e": -0.43, "bader_charges_e": {"O1": -1.3, "P2": 1.67, "F3": -0.79}, "work_function_eV": {"clean": 5.21, "with_it": 5.64}, "d_band_centre_of_the_bonded_atoms_when_clean_eV": -1.39, "moment_of_the_cell_μB": {"clean": 106.89, "with_it": 105.66}, "largest_move_of_a_slab_atom_Å": 0.11, "wavenumbers_cm-1": "94 107 140 178 226 255 428 790 976", "poses_and_their_eV_above_it_on_the_structures_mesh": [["O to 1 Co; P to 3 Co", 0.0], ["O to 1 Co; P to 3 Co", 0.04]], "structure_Å": "O1 0.00 0.00 2.11; P2 0.00 -1.50 1.72; F3 0.00 -2.32 3.09; Co(s) -0.01 0.37 0.08; Co(s) -1.28 -1.89 0.03; Co(s) 1.28 -1.89 0.03"}, "run_times": ["a search for a fragment's poses with the learned potential PET-MAD (67 atoms): 655 s on 16 vCPUs (Intel Xeon).", "relaxations with a learned potential, and not DFT (67 atoms): 15 s on one shared H100.", "rev-vdW-DF2 relaxation of a slab, 4 runs (64 to 67 atoms): 82 to 313 s each on 16 vCPUs (AMD EPYC, Intel Xeon).", "rev-vdW-DF2 single point on a slab, with a search for lower electronic states, 3 runs (64 to 67 atoms): 138 to 294 s each on 16 vCPUs (AMD EPYC, Intel Xeon).", "r²SCAN+rVV10 single point on a slab, with a search for lower electronic states, 2 runs (64 to 67 atoms): 241 to 590 s each on 16 vCPUs (AMD EPYC, Intel Xeon).", "optB88-vdW single point on a slab, with a search for lower electronic states, 2 runs (64 to 67 atoms): 227 to 277 s each on 16 vCPUs (AMD EPYC, Intel Xeon).", "RPBE single point on a slab, with a search for lower electronic states, 2 runs (64 to 67 atoms): 124 to 287 s each on 16 vCPUs (AMD EPYC, Intel Xeon).", "rev-vdW-DF2 force constants of an adsorbate by finite differences in the DFT code (67 atoms): 608 s on 16 vCPUs (Intel Xeon)."]}